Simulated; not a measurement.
{"formula": "ScCo4Ru", "space_group": "F-43m", "property": "electric field gradients and quadrupole couplings", "method": {"name": "r²SCAN", "program": "dft", "known_error": "In our tests on 74 crystals, none a known magnet or with a U, 83 quadrupole couplings lay typically 10% from the measured ones, but small ones can be far off, and in four salts with nearly degenerate d orbitals Fe's Mössbauer splittings were mostly 1.6 to 3 times too large."}, "notes": ["The gradients are for atoms at rest. Vzz is the tensor's principal value of largest size. A coupling is the size of eQVzz/h, for the isotope's tabulated quadrupole moment Q (Stone, IAEA, INDC(NDS)-0833, 2021).", "The gradients are those of the magnetic state, whose order, uneven filling of the orbitals or slight distortion can give a site a gradient or an asymmetry that the structure's symmetry forbids. Where it makes a site's atoms differ, the largest is given. An NQR line leaves out the hyperfine field of that order, which would split it.", "The remaining notes are on the crystal's structure and ground state.", "r²SCAN puts the magnetic metals Cr, Fe and Co too low in energy beside many of their compounds, so one that has been made can seem unstable, most of all where that element is among its competing phases.", "r²SCAN can give a metal moments that are too large, or that the real one lacks, and can choose the wrong order."], "caution": "The crystal's structure or ground state is in some doubt; see the notes after the results.", "structure": {"cell": {"a": 6.745}, "sites": [["Sc", "4a", 0, 0, 0], ["Co", "16e", 0.6255, 0.6255, 0.6255], ["Ru", "4c", 0.25, 0.25, 0.25]], "relaxed_in": "r²SCAN", "starting_structure": "a calculated one from the Alexandria database"}, "values": {"sites": {"Sc": {"Vzz_1e21_V_per_m2": 0.0}, "Co": {"Vzz_1e21_V_per_m2": -4.65, "asymmetry": 0.0, "Vzz_axis": "along ⟨111⟩", "isotope": "59Co", "quadrupole_coupling_size_MHz": 47.2, "highest_NQR_line_MHz": 10.1}, "Ru": {"Vzz_1e21_V_per_m2": 0.0}}}, "ground_state": {"method": "r²SCAN", "program": "dft", "energy_above_hull_meV_per_atom": 42, "magnetic_order": "ferromagnetic"}, "notes_on_the_results": {"notes": ["Among the atoms of Co, Vzz lies along 4 different directions.", "By Löwdin's projections, Co's d orbitals hold 7.74 electrons, and dxy + dx²−y² − (dxz + dyz)/2 − dz² is −0.02, with z along the axis of Vzz. These counts move charge from anions to cations, so they compare only between sites with like neighbours, and to about 0.03 electron. A positive imbalance makes Vzz more positive, but uneven p orbitals, which aren't counted, often outweigh it.", "The remaining notes are on the crystal's structure and ground state.", "The ground state leaves out spin–orbit coupling, which is strong on Ru, and can change or remove the moments, and with them the order and any gap."]}, "run_times": {"this_property": ["r²SCAN single point with electric field gradients, 2 runs (6 atoms, spin-polarised): 60 s (13×13×13 k-mesh) and 80 s (17×17×17 k-mesh) on 4 vCPUs (AMD EPYC).", "r²SCAN single point (6 atoms, 11×11×11 k-mesh, spin-polarised): 49 s on 4 vCPUs (AMD EPYC).", "Together these used 13 vCPU-minutes."]}}